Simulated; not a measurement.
{"material": "amorphous SiO₂/largely crystalline HfO₂ with an oxide layer of 50% Ag and 50% Ge", "family": "dipole layers between amorphous silica and largely crystalline hafnia", "design": {"dopant": "Ag", "codopant": "Ge", "share": 50}, "added_cations_1e14_per_cm2": {"Ag": 3.63, "Ge": 3.63}, "method": "Learned potentials made this structure. NEP89 quenched the two films, and PET-MAD relaxed them, and then, with every mass set to 25 u, melted the middle of the stack at 5000 K, held it at 3200 K for 4.5 ps, cooled it to 1400 K in 9 ps and then to 100 K, and relaxed it. r²SCAN at 500 eV (PAW, Γ point, dipole correction) then relaxed it for up to 12 steps, towards 0.12 eV/Å. Atoms tagged 0 stayed where the potentials put them, and those tagged 2 moved as one body. The undoped stacks' and crystalline oxides' values were calculated beforehand in the DFT code, with the same PAW files. A threshold shift is the vacuum step of a blank, which is the same stack with a layer of HfO₂, less this stack's.", "check_against_measurements": "This method missed its check: for six elements, differences between mean shifts were 0.32 V off, where 0.25 was allowed and predicting no change gives 0.44. That supports a large change's direction, and not its size. The other quantities are unchecked. No measured shift was compared for Ag. No measured shift was compared for Ge.", "limits": "There is no silicon channel, gate metal or fixed charge, and the layer was put at the interface by hand. The potentials have no explicit long-range electrostatics. PET-MAD's energies favour large dipoles more than r²SCAN's do, so it probably exaggerates differences between layers. The slab's free faces can set its gap. The melt's height is fixed by an assumed volume for each oxide, which the added thickness mostly repeats.", "note": "This is one small glass. Its step scatters from glass to glass by 0.6 to 1.2 V, depending on the layer, so only the mean of many is a prediction. A state's shares are as the DFT code divides it among the atoms, and another division would give other shares.", "zero_of_the_shifts": "The blank only adds HfO₂ to HfO₂, which should shift nothing, yet its vacuum step lies 0.26 ± 0.05 V from that of the stack with no layer, for an unknown cause. So the zero of these shifts is unsure by about that much, and those from the blank were mostly more negative than the measured ones.", "threshold_shift_of_all_cells_V": {"mean": -0.768, "standard_error": 0.079, "cells": 123, "mean_from_the_stack_with_no_layer": -0.512}, "r2SCAN": {"vacuum_step_hafnia_less_silica_eV": -1.415, "slab_gap_eV": 2.776, "highest_filled_state_shares": {"Si": 0.02, "O": 0.61, "Hf": 0.01, "Ag": 0.36, "Ge": 0.0}, "lowest_empty_state_shares": {"Si": 0.01, "O": 0.41, "Hf": 0.05, "Ag": 0.5, "Ge": 0.03}, "threshold_shift_V": -0.498, "largest_force_left_eV_per_angstrom": 0.076, "dopants": {"Ag": {"effective_coordination_number": 2.65, "oxygen_bond_angstrom": 2.29, "share_of_its_oxygens_on_Si": 0.4, "share_of_its_oxygens_on_Hf": 0.8}, "Ge": {"effective_coordination_number": 4.44, "oxygen_bond_angstrom": 1.789, "share_of_its_oxygens_on_Si": 0.12, "share_of_its_oxygens_on_Hf": 0.88}}, "Si_O_Si_bridges": 44, "oxygens_on_one_Si": 8, "O_O_bonds": 0}, "structure_from_the_learned_potentials": {"cell_angstrom": [10.5, 10.5, 29.0], "elements": "Si Si O O O O Si Si O Si Si Si O O Si O O O O O Si Si Si O Si Si O O Si Si O Si O O O O O Si Si O O O O O O O O O O O Si O Si O O O Si O O O Si O O O O O O O O Si Si O O O O O O O O Hf Hf O Hf Hf O O Hf O O Hf Hf O O O Hf O O O O O O O Hf O O Hf Hf Hf Hf O O Hf Hf O O O Hf Hf O O O O O O Hf O O Hf Hf O O O O Hf O O Hf O O O Hf O Hf O O Ag Ag Ag O O Ge O O O Ge O O Ge O Ge Ag O", "tags": "010100010111011111010101011000001110111100011011101101011010000110011010122222112222222112211212121211111112222112212221112122121212211111221111111111111111111111", "positions_angstrom": [[0.085, 1.847, 6.358], [0.923, 8.005, 9.334], [5.733, 1.923, 9.021], [0.313, 8.627, 13.228], [9.48, 2.924, 5.727], [9.494, 8.159, 6.298], [8.336, 3.964, 6.354], [10.421, 9.603, 11.995], [6.788, 7.422, 6.068], [3.228, 3.51, 11.294], [6.875, 1.388, 10.061], [1.331, 1.846, 12.968], [6.843, 3.628, 5.779], [10.27, 5.52, 11.761], [4.754, 8.032, 11.578], [2.179, 4.713, 11.502], [7.037, 4.482, 12.302], [5.93, 9.096, 12.038], [8.656, 5.58, 6.25], [3.357, 8.272, 12.38], [0.212, 9.227, 6.649], [10.008, 5.301, 10.181], [4.4, 2.756, 8.626], [8.145, 2.386, 13.738], [8.275, 7.118, 6.73], [7.486, 6.568, 9.673], [0.662, 8.84, 10.72], [4.267, 8.167, 5.287], [3.259, 9.254, 6.037], [3.869, 7.798, 8.405], [1.657, 8.867, 5.926], [5.261, 3.991, 6.04], [5.572, 2.898, 13.777], [5.264, 6.592, 12.188], [0.541, 0.62, 12.224], [4.216, 2.88, 5.415], [1.386, 5.804, 13.759], [8.336, 1.491, 15.171], [5.805, 5.236, 11.508], [3.354, 3.169, 9.744], [1.594, 2.156, 5.809], [10.28, 0.24, 6.162], [2.362, 7.375, 8.833], [4.592, 8.035, 9.909], [2.002, 9.296, 15.273], [8.092, 7.309, 8.35], [8.403, 1.764, 9.672], [2.707, 2.223, 12.136], [4.676, 4.1, 11.618], [3.715, 9.208, 7.608], [6.901, 2.927, 12.836], [7.64, 7.742, 10.749], [5.203, 6.975, 5.966], [6.643, 1.953, 11.555], [8.313, 3.641, 7.934], [8.783, 9.728, 11.854], [7.352, 9.25, 11.222], [0.012, 2.103, 7.96], [0.115, 6.584, 9.385], [4.516, 6.73, 7.406], [3.172, 1.799, 6.086], [5.078, 5.465, 5.34], [3.427, 1.845, 7.697], [8.439, 5.353, 10.002], [10.277, 3.765, 9.734], [3.462, 0.288, 5.53], [4.916, 3.97, 7.653], [8.875, 0.024, 14.979], [6.923, 10.276, 10.039], [9.313, 2.744, 8.828], [0.961, 4.816, 12.566], [0.502, 9.185, 8.268], [8.552, 7.86, 18.204], [4.378, 4.289, 21.9], [1.901, 2.534, 23.658], [4.71, 6.039, 23.712], [9.96, 2.532, 23.713], [1.901, 6.036, 23.659], [0.118, 0.8, 18.014], [9.303, 5.836, 18.068], [3.267, 9.536, 22.185], [7.15, 9.538, 23.657], [5.855, 7.785, 23.287], [0.603, 4.281, 23.288], [4.377, 0.787, 21.901], [1.85, 7.787, 21.699], [0.602, 7.782, 23.286], [5.698, 7.281, 17.986], [5.094, 4.596, 18.254], [0.606, 0.782, 23.288], [8.518, 9.535, 22.185], [4.097, 2.47, 16.204], [3.758, 9.403, 17.041], [9.63, 0.783, 21.9], [4.098, 2.705, 18.308], [7.1, 7.782, 21.7], [6.833, 1.545, 15.874], [1.901, 9.534, 23.658], [3.035, 9.615, 19.843], [7.152, 6.038, 23.659], [8.187, 2.534, 19.997], [4.399, 0.39, 14.711], [6.756, 4.328, 19.637], [2.795, 6.941, 15.494], [9.176, 6.368, 16.107], [1.624, 7.757, 19.577], [1.47, 4.291, 19.516], [3.266, 6.038, 22.185], [5.852, 0.785, 23.287], [4.709, 9.535, 23.712], [7.148, 2.534, 23.657], [2.797, 0.633, 15.831], [9.518, 9.647, 18.453], [9.96, 6.033, 23.71], [1.85, 4.285, 21.702], [0.535, 3.306, 13.04], [8.517, 2.532, 22.186], [8.517, 6.033, 22.185], [4.707, 2.539, 23.713], [8.215, 9.558, 20.08], [2.942, 2.525, 20.04], [0.43, 6.187, 19.445], [9.628, 4.281, 21.901], [5.726, 9.392, 19.674], [3.267, 2.538, 22.185], [7.1, 0.784, 21.701], [0.376, 2.564, 19.779], [5.852, 4.286, 23.288], [9.387, 2.498, 18.203], [7.097, 4.287, 21.702], [8.226, 5.99, 19.973], [1.85, 0.788, 21.7], [9.628, 7.784, 21.898], [7.004, 7.732, 19.589], [0.947, 8.382, 17.652], [2.613, 4.078, 17.958], [6.813, 0.861, 19.61], [3.028, 5.929, 20.072], [4.378, 7.787, 21.898], [9.96, 9.533, 23.712], [1.509, 0.89, 19.538], [0.03, 4.226, 17.941], [2.03, 7.796, 13.76], [5.173, 0.814, 18.264], [7.977, 4.271, 18.025], [6.993, 6.681, 16.311], [9.094, 8.469, 15.373], [2.09, 4.765, 15.918], [6.096, 5.73, 9.959], [5.681, 2.624, 19.73], [4.458, 6.173, 18.818], [5.689, 6.125, 20.161], [8.137, 0.694, 18.144], [3.081, 7.222, 18.162], [4.349, 9.816, 18.642], [1.662, 1.517, 14.504], [0.45, 9.506, 19.881], [2.464, 8.166, 16.682], [9.257, 2.442, 16.138], [5.318, 1.812, 15.101], [9.723, 4.429, 15.121], [2.647, 1.131, 17.871]]}, "structure_after_r2SCAN": {"cell_angstrom": [10.5, 10.5, 29.0], "elements": "Si Si O O O O Si Si O Si Si Si O O Si O O O O O Si Si Si O Si Si O O Si Si O Si O O O O O Si Si O O O O O O O O O O O Si O Si O O O Si O O O Si O O O O O O O O Si Si O O O O O O O O Hf Hf O Hf Hf O O Hf O O Hf Hf O O O Hf O O O O O O O Hf O O Hf Hf Hf Hf O O Hf Hf O O O Hf Hf O O O O O O Hf O O Hf Hf O O O O Hf O O Hf O O O Hf O Hf O O Ag Ag Ag O O Ge O O O Ge O O Ge O Ge Ag O", "tags": "010100010111011111010101011000001110111100011011101101011010000110011010122222112222222112211212121211111112222112212221112122121212211111221111111111111111111111", "positions_angstrom": [[0.085, 1.847, 6.358], [0.924, 8.004, 9.33], [5.733, 1.923, 9.021], [0.329, 8.636, 13.211], [9.48, 2.924, 5.727], [9.494, 8.159, 6.298], [8.336, 3.964, 6.354], [10.43, 9.617, 11.982], [6.788, 7.422, 6.068], [3.228, 3.529, 11.29], [6.877, 1.381, 10.047], [1.331, 1.863, 12.946], [6.843, 3.628, 5.779], [10.258, 5.529, 11.752], [4.769, 8.046, 11.554], [2.17, 4.727, 11.48], [7.053, 4.5, 12.252], [5.944, 9.106, 12.026], [8.656, 5.58, 6.25], [3.361, 8.281, 12.334], [0.212, 9.227, 6.649], [10.005, 5.302, 10.172], [4.4, 2.756, 8.626], [8.214, 2.425, 13.666], [8.275, 7.118, 6.73], [7.487, 6.569, 9.668], [0.664, 8.837, 10.714], [4.267, 8.167, 5.287], [3.259, 9.254, 6.037], [3.869, 7.798, 8.405], [1.657, 8.867, 5.926], [5.261, 3.991, 6.04], [5.647, 2.934, 13.769], [5.283, 6.61, 12.167], [0.559, 0.631, 12.195], [4.216, 2.88, 5.415], [1.395, 5.823, 13.732], [8.43, 1.497, 15.071], [5.804, 5.248, 11.484], [3.366, 3.184, 9.744], [1.594, 2.156, 5.809], [10.28, 0.24, 6.162], [2.362, 7.375, 8.833], [4.609, 8.043, 9.892], [2.058, 9.328, 15.205], [8.092, 7.309, 8.35], [8.405, 1.751, 9.656], [2.714, 2.243, 12.13], [4.67, 4.124, 11.632], [3.715, 9.208, 7.608], [6.943, 2.95, 12.793], [7.644, 7.739, 10.747], [5.203, 6.975, 5.966], [6.654, 1.952, 11.54], [8.313, 3.641, 7.934], [8.792, 9.736, 11.834], [7.362, 9.252, 11.204], [0.012, 2.103, 7.96], [0.116, 6.581, 9.375], [4.516, 6.73, 7.406], [3.172, 1.799, 6.086], [5.078, 5.465, 5.34], [3.427, 1.845, 7.697], [8.436, 5.352, 9.991], [10.271, 3.761, 9.739], [3.462, 0.288, 5.53], [4.916, 3.97, 7.653], [9.108, 0.091, 14.845], [6.924, 10.268, 10.016], [9.313, 2.744, 8.828], [0.956, 4.827, 12.547], [0.502, 9.185, 8.268], [8.62, 7.916, 18.136], [4.445, 4.351, 21.828], [1.969, 2.596, 23.586], [4.778, 6.1, 23.64], [10.028, 2.593, 23.64], [1.969, 6.098, 23.587], [0.18, 0.858, 17.947], [9.37, 5.892, 17.997], [3.335, 9.597, 22.113], [7.218, 9.599, 23.584], [5.923, 7.846, 23.214], [0.671, 4.343, 23.216], [4.445, 0.848, 21.829], [1.918, 7.848, 21.627], [0.67, 7.844, 23.214], [5.774, 7.364, 17.933], [5.15, 4.663, 18.188], [0.674, 0.844, 23.216], [8.586, 9.596, 22.113], [4.226, 2.448, 16.159], [3.836, 9.452, 16.965], [9.698, 0.845, 21.828], [4.169, 2.759, 18.235], [7.168, 7.844, 21.627], [6.911, 1.348, 15.706], [1.969, 9.596, 23.586], [3.114, 9.669, 19.774], [7.219, 6.099, 23.587], [8.257, 2.595, 19.926], [4.391, 0.418, 14.583], [6.82, 4.396, 19.562], [2.866, 6.976, 15.43], [9.272, 6.434, 16.05], [1.697, 7.809, 19.507], [1.541, 4.346, 19.438], [3.334, 6.1, 22.113], [5.92, 0.847, 23.215], [4.777, 9.597, 23.64], [7.216, 2.596, 23.585], [2.838, 0.667, 15.769], [9.591, 9.7, 18.378], [10.028, 6.094, 23.638], [1.918, 4.347, 21.63], [0.527, 3.316, 13.002], [8.584, 2.594, 22.114], [8.585, 6.095, 22.113], [4.775, 2.6, 23.641], [8.289, 9.62, 20.01], [3.014, 2.583, 19.97], [0.505, 6.245, 19.367], [9.695, 4.343, 21.829], [5.798, 9.45, 19.62], [3.335, 2.599, 22.113], [7.168, 0.846, 21.629], [0.448, 2.623, 19.705], [5.92, 4.348, 23.216], [9.452, 2.555, 18.135], [7.165, 4.348, 21.63], [8.299, 6.052, 19.904], [1.918, 0.849, 21.628], [9.696, 7.846, 21.826], [7.079, 7.797, 19.52], [1.033, 8.441, 17.586], [2.668, 4.108, 17.874], [6.883, 0.915, 19.54], [3.099, 5.994, 20.003], [4.446, 7.849, 21.826], [10.028, 9.594, 23.64], [1.571, 0.95, 19.469], [0.094, 4.279, 17.87], [2.054, 7.808, 13.721], [5.242, 0.862, 18.212], [8.036, 4.34, 17.954], [7.043, 6.905, 16.163], [9.254, 8.557, 15.323], [1.962, 4.819, 15.876], [6.092, 5.735, 9.933], [5.76, 2.686, 19.644], [4.536, 6.245, 18.745], [5.76, 6.192, 20.099], [8.196, 0.744, 18.073], [3.151, 7.268, 18.087], [4.429, 9.858, 18.57], [1.664, 1.555, 14.484], [0.522, 9.56, 19.81], [2.544, 8.209, 16.613], [9.25, 2.492, 16.081], [5.392, 1.767, 15.021], [9.634, 4.476, 15.032], [2.711, 1.176, 17.808]]}, "run_times": ["melt and quench of 2 cells with the learned potential PET-MAD, 64 runs (162 atoms): 2,078 to 6,622 s each on 4 vCPUs (AMD EPYC, Intel Xeon).", "r²SCAN relaxation, 127 runs (162 atoms): 109 to 910 s each on 16 vCPUs (AMD EPYC, Intel Xeon).", "HSE06 single point, 3 runs (162 atoms): 580 to 706 s each on 16 vCPUs (AMD EPYC)."]}